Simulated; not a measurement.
{"formula": "Hf2ON2", "space_group": "P1", "property": "refractive index and optical absorption", "method": {"name": "r²SCAN by independent particles, moved to HSE06's gap, without excitons, local fields, phonons or spin–orbit coupling", "program": "dft", "known_error": "In our tests on 54 crystals with direct gaps over 1.2 eV, it missed the refractive index measured below the gap by 3% on average, while Abbe numbers were about a quarter too high, and absorption near the edge was often only half the measured."}, "notes": ["The onsets share the error of HSE06's gap. In our tests on 150 semiconductors to which it gave 1 to 4 eV, HSE06 missed the measured gap by 0.3 eV on average, and was up to about 1 eV too narrow in ionic ones.", "The remaining notes are on the crystal's structure and ground state.", "The gap in r²SCAN is typically 20 to 30% too narrow, by our tests."], "values": {"refractive_index_at_long_wavelengths": 2.47, "electronic_permittivity": 6.12, "refractive_index_at_589_nm": 2.57, "refractive_index_at_589_nm_by_polarisation": {"at 4° from c": 2.56, "perpendicular to the bc plane": 2.57, "at 16° from b": 2.58}, "birefringence_at_long_wavelengths": 0.022, "birefringence_at_589_nm": 0.025, "abbe_number": 21, "onset_of_direct_absorption_at_1_per_μm_eV": 3.69, "onset_above_band_gap_eV": 0.56, "onset_of_direct_absorption_at_10_per_μm_eV": 4.23, "direct_absorption_at_589_nm_per_μm": 0, "efficiency_of_an_ideal_solar_cell_0.5_μm_thick_by_direct_absorption_percent": 0.9}, "structure": {"cell": {"a": 8.697, "b": 8.698, "c": 8.706, "alpha": 109.46, "beta": 109.44, "gamma": 109.44}, "sites": [["Hf", "1a", 0, 0, 0], ["Hf", "1a", 0.0024, 0.499, 0.4997], ["Hf", "1a", 0.046, 0.751, 0.2191], ["Hf", "1a", 0.2244, 0.9703, 0.6752], ["Hf", "1a", 0.2481, 0.7062, 0.9663], ["Hf", "1a", 0.2677, 0.233, 0.4878], ["Hf", "1a", 0.2856, 0.4671, 0.2504], ["Hf", "1a", 0.4765, 0.6824, 0.7277], ["Hf", "1a", 0.5059, 0.9309, 0.4324], ["Hf", "1a", 0.5115, 0.4409, 0.9394], ["Hf", "1a", 0.55, 0.2652, 0.2307], ["Hf", "1a", 0.7222, 0.9687, 0.1861], ["Hf", "1a", 0.758, 0.7123, 0.4596], ["Hf", "1a", 0.7695, 0.224, 0.9807], ["Hf", "1a", 0.7974, 0.478, 0.7624], ["Hf", "1a", 0.977, 0.1885, 0.7184], ["O", "1a", 0.2726, 0.7725, 0.7501], ["O", "1a", 0.2906, 0.1996, 0.2319], ["O", "1a", 0.4834, 0.1662, 0.934], ["O", "1a", 0.4826, 0.9946, 0.2104], ["O", "1a", 0.5342, 0.7387, 0.5207], ["O", "1a", 0.7101, 0.1833, 0.6989], ["O", "1a", 0.9864, 0.9847, 0.2427], ["O", "1a", 0.9951, 0.9436, 0.7436], ["N", "1a", 0.0218, 0.7576, 0.9603], ["N", "1a", 0.0308, 0.4467, 0.7323], ["N", "1a", 0.0325, 0.263, 0.0029], ["N", "1a", 0.2148, 0.4504, 0.4589], ["N", "1a", 0.2243, 0.2264, 0.7104], ["N", "1a", 0.2522, 0.677, 0.2006], ["N", "1a", 0.3097, 0.9976, 0.4844], ["N", "1a", 0.4955, 0.6884, 0.9836], ["N", "1a", 0.5168, 0.488, 0.1991], ["N", "1a", 0.5309, 0.4601, 0.698], ["N", "1a", 0.7259, 0.9446, 0.9208], ["N", "1a", 0.7415, 0.4806, 0.5045], ["N", "1a", 0.7696, 0.9604, 0.4373], ["N", "1a", 0.7922, 0.4895, 0.0181], ["N", "1a", 0.7971, 0.2505, 0.2408], ["N", "1a", 0.988, 0.7128, 0.4304]], "relaxed_in": "r²SCAN", "starting_structure": "a calculated one from the Materials Project"}, "ground_state": {"method": "r²SCAN", "program": "dft", "energy_above_hull_meV_per_atom": 1, "magnetic_order": "none"}, "notes_on_the_results": {"notes": ["Every transition is moved up by 0.75 eV, which makes the least direct gap 3.27 eV, as in HSE06. The band gap in HSE06 is 3.13 eV, and without phonons nothing is absorbed between the two.", "The transition across r²SCAN's least direct gap, at Γ, is weak: its Kane energy 2|p|²/m is 0.05 eV, as a mean over polarisations. The first transition at that point whose mean Kane energy is 1 eV or more lies 1.40 eV higher.", "Direct absorption that is under 1 per μm, but can still matter in a thick piece, begins at the least direct gap of 3.27 eV.", "Some polarisation reaches 1 per μm at 3.56 eV, and at 3.80 eV all of them do, a spread of 0.24 eV. The first polarisation lies at 49° from b and the last nearly perpendicular to the ac plane, 82° apart.", "Up to 10 eV, the mean ε₂, smoothed by 0.1 eV, has a peak of 7.2 at 5.7 eV.", "Sunlight (AM1.5G) offers 1.2 mA/cm² above the band gap of 3.13 eV, of which a film 500 nm thick on a mirror, with no reflection at its front, absorbs 0.3 by direct transitions. With only the radiative loss of a perfect absorber with that gap, a film's efficiency would be 0.9%."]}, "run_times": {"this_property": ["HSE06 single point with band energies (40 atoms, 3×3×3 k-mesh, bands at 8 k-points): 2.0 min on 32 vCPUs (AMD EPYC).", "r²SCAN single point with independent-particle optics (40 atoms, 48 k-points, 464 bands, k·p interpolation between the k-points): 3.4 min on 16 vCPUs (AMD EPYC).", "r²SCAN single point with independent-particle optics (40 atoms, 48 k-points, 1 k-point for the optics, 141 empty bands): 2.0 min on 16 vCPUs (AMD EPYC).", "Together these used 2.5 vCPU-hours."]}}